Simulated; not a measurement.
{"formula": "Na6MgS4", "space_group": "P6_3mc", "property": "point defect", "of": {"defect": "interstitial H"}, "method": {"name": "HSE06 supercell at one k-point, with the atoms held where r²SCAN left them after a search in PBEsol, and corrected for its size", "program": "VASP 6.6.1, with our DFT code for the band gap and the permittivities, and pydefect 0.10.1 for the correction", "known_error": "Hydrogen's levels were 0.09 eV from measured ones on average in eight semiconductors, though in wide gaps it came out deep where a shallow state is also seen."}, "notes": ["Charges from +1 to −1 were calculated, in a supercell of 66 atoms whose images lie 11.4 Å apart. There, at one mean-value k-point, away from Γ, VASP relaxed twelve defect structures with PBEsol, and then, with r²SCAN, the best at each charge that the defect held. A relaxation stops, often at its first step in the second functional, once it is predicted to gain under 4 meV more in the first or 8 meV in the second, and that gain is counted. One that runs out of steps may have up to 50 meV left. The size correction (after Kumagai and Oba) uses a static permittivity of 7.9.", "Only its likeliest places were calculated, so a lower one may have been missed. Only the nearest neighbours are listed, so longer bonds may be left out.", "The remaining notes are on the crystal's structure and ground state.", "The gap in r²SCAN is typically 20 to 30% too narrow, by our tests."], "caution": "Some of these results are doubtful; see the notes after them.", "structure": {"cell": {"a": 9.001, "c": 6.933}, "sites": [["Na", "6c", 0.146, 0.854, 0], ["Na", "6c", 0.467, 0.533, 0.3301], ["Mg", "2b", "1/3", "2/3", 0.713], ["S", "2b", "1/3", "2/3", 0.0632], ["S", "6c", 0.1856, 0.8144, 0.6041]], "relaxed_in": "r²SCAN", "starting_structure": "a guess, made by putting other elements into another crystal's structure, and relaxing or resizing it with learned potentials"}, "values": {"host_band_gap_eV": 3.56, "stable_charges": null, "transition_levels": [{"charges": "+1/-1", "above_valence_band_eV": null, "below_conduction_band_eV": null}]}, "ground_state": {"method": "r²SCAN", "program": "our DFT code", "energy_above_hull_meV_per_atom": 0, "magnetic_order": "none"}, "notes_on_the_results": {"notes": ["VASP then ran HSE06 on four of the defect's structures and on the perfect cell, with the atoms held. Those are the states that were stable in r²SCAN or might become so, and the hybrid hasn't tested any other charge. The valence-band top is the perfect cell's highest level, moved by r²SCAN's step from its k-point to the true top, and the gap of 3.6 eV is HSE06's by our DFT code.", "As the Fermi level rises through the gap, the defect's charge seems to go from +1 to −1. (+1/−1) isn't settled: at a charge of 0, the study in r²SCAN, with self-interaction taken out, traps its electron, and the hybrid binds it less than that study does, and by under 0.6 eV if at all, on a structure from that study. Whatever that state's energy, the charges +1 and −1 cross 2.29 eV above the valence-band top and 1.27 eV below the conduction-band bottom, so the donor level is at least that deep. The charge of −1 may not be stable at all, since the state at a charge of 0 may lie lower.", "Counting from the valence-band top, the study from r²SCAN's energies, in the same gap, has (+1/−1) at 2.22 eV.", "At a charge of +1, it has 1 S at 1.35 Å, and one Na atom has moved 1.1 Å away from it. At a charge of −1, it has 3 Na at 2.25 Å.", "These further numbers aren't settled. A state at a charge of 0 isn't counted, since a carrier is bound less than in r²SCAN with its self-interaction taken out. If it is counted, then by HSE06's own states, at +1, 0 and −1, the metastable (+1/0) lies 0.38 eV below the conduction-band bottom.", "HSE06 often makes so wide a gap too narrow, by a few tenths of an eV or, in the widest, by over 2 eV, so levels may lie further from one edge or both than is given, and one just inside the true gap may be missed."]}, "run_times": {"this_property": ["Our DFT code, r²SCAN single point (22 atoms, 36 k-points): 21 s on 4 vCPUs (Intel Xeon).", "Our DFT code, HSE06 single point (22 atoms, 12 k-points): 41 s on 16 vCPUs (Intel Xeon).", "Our DFT code, r²SCAN single point with band energies (22 atoms, 80 k-points, bands at 4 k-points): 26 s on 4 vCPUs (Intel Xeon).", "Our DFT code, r²SCAN DFPT Γ-point phonons, permittivity and Born charges with their ground state (22 atoms, 36 k-points, further k-points of its own for the field's response): 86 s on 16 vCPUs (Intel Xeon).", "pydefect, finite-size charge corrections, 20 runs: 2 to 4 s each on 4 vCPUs, summing to 51 s.", "Its runs, timed or not, include those on the perfect crystal, and the semilocal search for the defect's structures."]}}